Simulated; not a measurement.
{"formula": "FeSbSe", "space_group": "P2_1/c", "property": "a calculation that gave no result", "of": {"calculation": "a core-hole calculation", "settings": {"element": "Fe", "functional": "hse06"}}, "method": {"name": "a core-hole calculation in HSE06, for the crystal as relaxed in r²SCAN", "program": "dft"}, "caution": "The crystal's structure or ground state is in some doubt; see the notes after the results.", "structure": {"cell": {"a": 6.205, "b": 6.099, "c": 6.211, "beta": 113.35}, "sites": [["Fe", "4e", 0.2096, 0.0089, 0.202], ["Sb", "4e", 0.3569, 0.638, 0.1248], ["Se", "4e", 0.1461, 0.1376, 0.8278]], "relaxed_in": "r²SCAN", "starting_structure": "a calculated one from the Materials Project"}, "ground_state": {"method": "r²SCAN", "program": "dft", "energy_above_hull_meV_per_atom": 137, "magnetic_order": "none"}, "notes_on_the_results": {"notes": ["It was stopped before it finished.", "The remaining notes are on the crystal's structure and ground state.", "Without spin–orbit coupling, a narrow gap in r²SCAN of a compound of Sb, Te, Hg or Tl can be too wide as well as too narrow."]}, "run_times": {"this_calculation": ["HSE06 single point (12 atoms, 36 k-points): 19 s on 16 vCPUs (AMD EPYC).", "r²SCAN DFPT permittivity and Born charges with their ground state (12 atoms, 150 k-points, further k-points of its own for the field's response): 59 s on 16 vCPUs (AMD EPYC).", "pydefect, image-charge correction: 2 s on 4 vCPUs (AMD EPYC).", "HSE06 ΔSCF core-level binding energy from a ground state and a spin-polarised core-hole run, unfinished (48 atoms, 9 k-points): 6.0 h on 32 vCPUs (AMD EPYC).", "Together these used 192 vCPU-hours."]}}